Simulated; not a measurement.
{"formula": "Rb3Na2GaF9", "space_group": "P-3m1", "property": "relaxed structure and formation energy", "method": {"name": "r²SCAN", "program": "dft", "known_error": "On oxides and halides in our tests, it missed measured formation enthalpies by 0.07 eV per atom and volumes by 1% on average. Its competing phases and elements may have used any of our builds. Put on one zero, their energies agreed within 0.13 meV per atom in nine of ten, but about one magnetic run in fifty ended in another state."}, "notes": ["A learned potential took the relaxation's first steps, and DFT finished it. No distortion of lower symmetry was looked for, except any that an order of spins or orbitals brings, so the crystal may be unstable against one.", "The hull is built from a list of measured and predicted phases of these elements, in the same method. Most of those were relaxed by a learned potential and then loosely by DFT, which in a few left the potential's cell as it was.", "The states at the Fermi level are averaged over about 0.1 eV.", "A label such as Rb1 counts that element's sites, in the structure's order.", "The formation energy is relative to bcc Rb, bcc Na, α-Ga and F₂ molecules.", "Our list of phases has no other structure of this formula, so none was compared.", "r²SCAN can give a metal moments that are too large, or that the real one lacks, and can choose the wrong order."], "caution": "Some of these results are doubtful; see the notes after them.", "structure": {"cell": {"a": 5.918, "c": 7.549}, "sites": [["Rb", "1a", 0, 0, 0], ["Rb", "2d", "1/3", "2/3", 0.3288], ["Na", "2d", "1/3", "2/3", 0.8057], ["Ga", "1b", 0, 0, 0.5], ["F", "3e", 0.5, 0, 0], ["F", "6i", 0.1512, 0.8488, 0.6452]], "relaxed_in": "r²SCAN", "before_relaxation": {"source": "a calculated one from the Alexandria database", "space_group": "P-3m1", "cell": {"a": 6.06, "c": 7.677}, "sites": [["Rb", "1a", 0, 0, 0], ["Rb", "2d", "1/3", "2/3", 0.3229], ["Na", "2d", "1/3", "2/3", 0.8083], ["Ga", "1b", 0, 0, 0.5], ["F", "3e", 0.5, 0, 0], ["F", "6i", 0.1503, 0.8497, 0.6452]]}}, "values": {"formation_energy_eV_per_atom": -2.826, "energy_above_hull_meV_per_atom": 36, "cohesive_energy_eV_per_atom": 3.84, "band_gap_eV": 0.0, "states_at_fermi_level_per_eV_per_atom": 0.26, "unenhanced_sommerfeld_coefficient_mJ_per_K2_per_mol_of_atoms": 0.62, "density_g_per_cm3": 3.94, "volume_Å3_per_atom": 15.26, "magnetic_order": "ferromagnetic", "kind_of_order_is_decided_in_this_method": false, "net_moment_μB_per_formula_unit": 1.0, "dimensions_of_bonding": 3, "is_polar": false, "nearest_neighbours_Å": {"Ga–F": 1.9, "Na–F": 2.23, "Rb–F": 2.96}, "neighbours": {"Rb1": "12 F (6 at 2.96 and 6 at 3.09 Å) [RbF₁₂ cuboctahedron]", "Rb2": "12 F (6 at 2.97, 3 at 3.01 and 3 at 3.03 Å) [RbF₁₂ cuboctahedron]", "Na": "6 F (3 at 2.23 and 3 at 2.25 Å) [NaF₆ octahedron, angles 82 to 93°]", "Ga": "6 F at 1.90 Å [GaF₆ octahedron]", "F1": "2 Na at 2.25 Å (180° apart) and 4 Rb (2 at 2.96 and 2 at 3.01 Å)", "F2": "1 Ga at 1.90 Å, 1 Na at 2.23 Å and 4 Rb (2 at 2.97, 1 at 3.03 and 1 at 3.09 Å)"}, "shortest_distances_of_other_pairs_Å": {"Rb–Na": 3.56, "Rb–Ga": 3.65}, "lowest_mixture_of_other_formulas": [{"formula": "Rb2NaGaF6", "space_group": "Fm-3m", "share_of_atoms": 0.667, "formation_energy_eV_per_atom": -3.091, "structure_is_from": "the Materials Project"}, {"formula": "RbF2", "space_group": "I4/mmm", "share_of_atoms": 0.2, "formation_energy_eV_per_atom": -2.038, "structure_is_from": "Alexandria"}, {"formula": "NaF", "space_group": "Fm-3m", "share_of_atoms": 0.133, "formation_energy_eV_per_atom": -2.951, "structure_is_from": "the Materials Project"}], "energy_above_that_mixture_meV_per_atom": 36}, "notes_on_the_results": {"notes": ["Through its 6 F, Na shares corners with 3 Na (Na–F–Na 180°) and 3 Ga. Through its 6 F, Ga shares corners with 6 Na. That count leaves out Rb.", "The magnetic order is undecided, since the lowest states are too close to rank with confidence.", "Its Fermi level lies about 0.2 eV below a gap of about 7.2 eV, with 1 hole between them for every 15 atoms. The crystal's carriers and moments are those of holes in its anions' p bands. A functional without exact exchange spreads such holes too far, and so can a hybrid on the same symmetric structure. A real crystal would probably trap them, on single anions or in bonds between two, and not be a magnetic metal."]}, "run_times": {"relaxation_and_ground_state": ["The learned potential PET-MAD, first guess at the structure, which DFT may not use (15 atoms): 9 s on 4 vCPUs (AMD EPYC).", "r²SCAN single point, 4 runs (15 atoms): from 8 s (100 k-points, light settings) to 13 s (144 k-points, spin-polarised, light settings) on 4 vCPUs (Intel Xeon), summing to 44 s.", "r²SCAN single point, 9 runs (spin-polarised): from 6 s (30 atoms, 50 k-points, light settings) to 27 s (30 atoms, 243 k-points) on 16 vCPUs, summing to 2.4 min.", "r²SCAN relaxation (15 atoms, 240 k-points, spin-polarised, 6 steps): 20 s on 16 vCPUs (Intel Xeon).", "r²SCAN single point with band energies, 2 runs (15 atoms, 486 k-points, spin-polarised): 18 s (bands at 18 k-points) and 22 s (bands at 117 k-points) on 16 vCPUs.", "Together these used 57 vCPU-minutes."]}}